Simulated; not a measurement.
{"formula": "LaGaBi2", "space_group": "P4/mmm", "property": "relaxed structure and formation energy", "method": {"name": "r²SCAN+rVV10", "program": "dft"}, "notes": ["A learned potential took the relaxation's first steps, and DFT finished it. No distortion of lower symmetry was looked for, except any that an order of spins or orbitals brings, so the crystal may be unstable against one.", "The values with spin–orbit coupling rest on a further run, with no atom moved. All the others leave it out.", "The hull is built from a list of measured and predicted phases of these elements, in the same method. Most of those were relaxed by a learned potential and then loosely by DFT, which in a few left the potential's cell as it was.", "Without spin–orbit coupling, which lowers free atoms of Tl, Pb, Bi and Po, the cohesive energy is too high.", "The states at the Fermi level are averaged over about 0.1 eV.", "The formation energy is relative to double hcp La, α-Ga and rhombohedral Bi."], "structure": {"cell": {"a": 4.854, "c": 4.767}, "sites": [["La", "1a", 0, 0, 0], ["Ga", "1c", 0.5, 0.5, 0], ["Bi", "2e", 0, 0.5, 0.5]], "relaxed_in": "r²SCAN+rVV10", "before_relaxation": {"source": "a calculated one from the Alexandria database", "space_group": "P4/mmm", "cell": {"a": 4.921, "c": 4.767}, "sites": [["La", "1a", 0, 0, 0], ["Ga", "1c", 0.5, 0.5, 0], ["Bi", "2e", 0, 0.5, 0.5]]}}, "values": {"formation_energy_eV_per_atom": -0.569, "energy_above_hull_meV_per_atom": 125, "cohesive_energy_eV_per_atom": 3.66, "band_gap_eV": 0.0, "states_at_fermi_level_per_eV_per_atom": 0.56, "unenhanced_sommerfeld_coefficient_mJ_per_K2_per_mol_of_atoms": 1.33, "density_g_per_cm3": 9.26, "volume_Å3_per_atom": 28.08, "magnetic_order": "none", "formation_energy_with_spin_orbit_eV_per_atom": -0.569, "band_gap_with_spin_orbit_eV": 0.0, "states_at_fermi_level_with_spin_orbit_per_eV_per_atom": 0.61, "dimensions_of_bonding": 3, "is_polar": false, "nearest_neighbours_Å": {"Ga–Bi": 3.4, "La–Bi": 3.4}, "neighbours": {"La": "8 Bi at 3.40 Å and 4 Ga at 3.43 Å [cuboctahedron]", "Ga": "8 Bi at 3.40 Å and 4 La at 3.43 Å", "Bi": "4 La at 3.40 Å, 4 Ga at 3.40 Å and 4 Bi at 3.43 Å [cuboctahedron]"}, "lowest_mixture_of_other_formulas": [{"formula": "LaBi2", "space_group": "C2/m", "share_of_atoms": 0.625, "formation_energy_eV_per_atom": -0.887, "structure_is_from": "our own calculations"}, {"formula": "LaGa6", "space_group": "C2/m", "share_of_atoms": 0.292, "formation_energy_eV_per_atom": -0.427, "structure_is_from": "our own calculations"}, {"formula": "Bi", "share_of_atoms": 0.083}], "energy_above_that_mixture_meV_per_atom": 110}, "measured": ["Measured on LaGaBi2 (P6/mmm): volume 29.10 Å³/atom (295 K, diffraction)."], "notes_on_the_results": {"notes": ["The crystal lies 125 meV per atom above another structure of this formula, a measured one (COD 4313218) in space group P6/mmm. That structure has a formation energy of −0.695 eV per atom and 29.2 Å³ per atom, and is listed with 24 atoms in its primitive cell. On its own mesh of k-points, that structure's gap is zero in r²SCAN+rVV10.", "No lower state came from starting with parallel or opposed spins."], "on_the_method": {"known_error": "On compounds with a large volume per atom in our tests, it missed measured formation enthalpies by 0.06 eV per atom and volumes by 1.7% on average. Its competing phases and elements may have used any of our builds. Put on one zero, their energies agreed within 0.13 meV per atom in nine of ten, but about one magnetic run in fifty ended in another state."}}, "run_times": {"relaxation_and_ground_state": ["The learned potential PET-MAD, first guess at the structure, which DFT may not use (4 atoms): 16 s on 4 vCPUs (AMD EPYC).", "r²SCAN+rVV10 single point, 8 runs: from 6 s (4 atoms, 5×5×5 k-mesh, spin-polarised) to 9 s (8 atoms, 144 k-points, spin-polarised, light settings) on 4 vCPUs (AMD EPYC), summing to 57 s.", "r²SCAN+rVV10 relaxation (4 atoms, 320 k-points, 8 steps): 18 s on 4 vCPUs (AMD EPYC).", "r²SCAN+rVV10 relaxation (4 atoms, 1,936 k-points, 6 steps): 10 s on 16 vCPUs (AMD EPYC).", "r²SCAN+rVV10 single point with band energies (4 atoms, 392 k-points, bands at 193 k-points): 21 s on 4 vCPUs (Intel Xeon).", "r²SCAN+rVV10 single point with density of states (4 atoms, 1,372 k-points): 15 s on 4 vCPUs (AMD EPYC).", "r²SCAN+rVV10+SOC single point with density of states (4 atoms, 1,372 k-points): 18 s on 16 vCPUs (AMD EPYC).", "Together these used 16 vCPU-minutes."]}}